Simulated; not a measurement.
{"formula": "LuY3O6", "space_group": "C2", "property": "point defect", "of": {"defect": "Mg on Lu's site", "site": ["Lu", "4c", 0.249, 0.2819, 0.2166]}, "method": {"name": "r²SCAN supercell at one k-point, searched from several starting structures in PBEsol, relaxed in VASP, given its energies by single points in our DFT code, corrected for its size, and set against HSE06's band edges", "program": "VASP 6.6.1 for the supercells' structures, with our DFT code for their energies, our DFT code for the band edges and the permittivity, and pydefect 0.10.1 for the correction", "known_error": "Twenty-four acceptors' levels were 0.26 eV from measured ones on average, and mostly too deep, and localised holes were up to 0.8 eV too deep; formation energies were 0.5 eV off for Schottky and Frenkel pairs, nearly all in halides, and a like calculation of neutral oxygen vacancies was 0.8 eV off. All those tests but the oxygen vacancies' had VASP's energies for the supercells, and not our DFT code's. The cells weren't relaxed again in our DFT code, which would usually change the energies only slightly. A capture's relaxation and emission peak are more sensitive to that."}, "notes": ["The remaining notes are on the crystal's structure and ground state.", "The gap in r²SCAN is typically 20 to 30% too narrow, by our tests."], "caution": "Some of these results are doubtful; see the notes after them.", "structure": {"cell": {"a": 14.913, "b": 10.548, "c": 10.543, "beta": 134.99}, "sites": [["Lu", "2a", 0, 0, 0], ["Lu", "2a", 0, 0.498, 0], ["Lu", "4c", 0.249, 0.2819, 0.2166], ["Y", "2b", 0, 0.0636, 0.5], ["Y", "2b", 0, 0.5656, 0.5], ["Y", "4c", 0.0009, 0.2808, 0.2478], ["Y", "4c", 0.0005, 0.7827, 0.7504], ["Y", "4c", 0.2174, 0.5319, 0.4671], ["Y", "4c", 0.2187, 0.0319, 0.969], ["Y", "4c", 0.249, 0.7819, 0.2809], ["O", "4c", 0.0959, 0.6501, 0.2038], ["O", "4c", 0.0981, 0.4119, 0.4879], ["O", "4c", 0.0995, 0.1517, 0.995], ["O", "4c", 0.1017, 0.9104, 0.7087], ["O", "4c", 0.128, 0.9249, 0.2778], ["O", "4c", 0.1285, 0.423, 0.9793], ["O", "4c", 0.1301, 0.1409, 0.4787], ["O", "4c", 0.1305, 0.6427, 0.7814], ["O", "4c", 0.1395, 0.8818, 0.0202], ["O", "4c", 0.1409, 0.1842, 0.7626], ["O", "4c", 0.1417, 0.3798, 0.2587], ["O", "4c", 0.1432, 0.6863, 0.5239]], "relaxed_in": "r²SCAN", "starting_structure": "a guess, made by putting other elements into another crystal's structure, and relaxing or resizing it with learned potentials"}, "values": {"host_band_gap_eV": 5.59, "stable_charges": [1, 0, -1], "transition_levels": [{"charges": "+1/0", "above_valence_band_eV": null, "below_conduction_band_eV": null}, {"charges": "0/-1", "above_valence_band_eV": 1.17, "below_conduction_band_eV": 4.42, "kind": "hole localised at the defect"}], "formation_energy_with_fermi_level_at_valence_band_top_eV": {"+1": null, "0": 2.3, "-1": 3.47}, "formation_energy_with_fermi_level_in_mid_gap_eV": 0.67, "growth_for_these_energies": {"favours_the_defect": "most", "chemical_potentials_from_elements_at_0_K_eV": {"Mg": -4.85, "Lu": -8.0}, "in_equilibrium_with": ["O₂ gas at 1000 K and 1 bar", "solid Lu₂O₃ from the Materials Project", "solid MgO from the Materials Project"]}, "unpaired_electrons": {"+1": null, "0": 1, "-1": 0}, "capture_of_a_carrier": {"charge_before": 0, "captures": "electron", "zero_phonon_line_eV": 4.42, "relaxation_energy_eV": 1.04, "mean_phonon_energy_meV": 50, "huang_rhys_factor": 20.9, "classical_barrier_to_nonradiative_capture_eV": 2.73, "emission_peak_if_radiative_eV": 3.38, "emission_width_at_300_K_eV": 0.62}}, "ground_state": {"method": "r²SCAN", "program": "our DFT code", "energy_above_hull_meV_per_atom": 2, "magnetic_order": "none"}, "notes_on_the_results": {"notes": ["Charges from +1 to −1 were calculated, in a supercell of 80 atoms whose images lie 10.5 Å apart. There, at one mean-value k-point, away from Γ, VASP relaxed eleven defect structures with PBEsol, and then, with r²SCAN, the best at each charge that the defect held. A relaxation stops, often at its first step in the second functional, once it is predicted to gain under 4 meV more in the first or 8 meV in the second, and that gain is counted. One that runs out of steps may have up to 50 meV left. The size correction (after Kumagai and Oba) uses a static permittivity of 12.7 to 12.9 by axis. Of three sites it is on the one that is lowest at a charge of −1, by 0.01 and 0.02 eV in PBEsol. Its other charges were started only there, and on another site its levels may differ.", "Aligned by the mean electrostatic potential, HSE06's valence-band top lies 0.84 eV below r²SCAN's, and its conduction-band bottom 0.24 eV above r²SCAN's, whose gap is 4.51 eV with the supercell's settings. Unless it is said below, a deep level stays put while those edges move, so its depth changes by that edge's shift.", "The formation energies and levels are from single points in our DFT code with r²SCAN, at the same k-point, on the structures that VASP relaxed: the perfect cell's and the defect's at charges of +1, 0 and −1, and also as the trapped hole distorts it. The elements' energies are our DFT code's too, as the chemical potentials are. The structures, the spins, the orbitals that decide which states count and the relaxation that follows a capture are VASP's. So are r²SCAN's own gap and band edges above, and the energy by which the perfect crystal traps a carrier, which therefore compares only roughly with the energies here.", "The level (+1/0) isn't settled, since if the localised hole comes out too deep, it comes out too near the valence band. At the level (0/−1) the hole is localised on a single O (one with 1 Lu, 1 Mg and 2 Y neighbours). Its energy is taken from the orbital that it empties, in the distorted cell with that orbital filled, since r²SCAN would spread it out, and moves with the valence-band top from r²SCAN to HSE06.", "At a charge of −1, it has 6 O at 2.13 to 2.36 Å, where Lu had 6 O at 2.20 to 2.31 Å. At a charge of +1, it has 6 O at 2.11 to 2.17 Å, where Lu had 6 O at 2.20 to 2.31 Å, and 2 O atoms have moved 0.7 to 0.9 Å off their sites, and two O have formed a bond of 1.53 Å. At a charge of 0 the defect has the localised hole. 66% of its orbital is on one O, with 8% on another O nearby. The first O's bond to Lu, of 2.19 Å, lengthens by 0.04 Å, its 2 bonds to Y, of 2.20 to 2.23 Å, lengthen by between 0.07 and 0.14 Å, and its bond to Mg, of 2.36 Å, lengthens by 0.35 Å. The O moves 0.22 Å relative to those neighbours.", "These energies put the crystal 2 meV per atom above its competing phases of other formulas, which is within the functional's error, so it is taken as level with them, which narrows the chemical potentials' range or fixes them.", "At a charge of 0 the defect can capture an electron from the conduction-band bottom, which frees 4.42 eV. The atoms then move, by 2.6 amu^½ Å in mass-weighted distance, and give 1.04 eV to phonons, so the emission peaks at 3.38 eV. Of that relaxation, 0.32 eV is the correction for the cell's size, mostly for the ions' polarisation beyond it. The motion and its forces are only those within the cell. By the forces that set off that motion, the phonons' mean energy is 50 meV, and so the Huang–Rhys factor is 21. That makes the band 0.54 eV wide at half its height in the cold, and 0.62 eV at 300 K. The two states' parabolas cross 2.7 eV up, which is the classical barrier to capture without light. Any error in HSE06's gap passes into these energies. Stiff modes rule the phonons' mean energy, so the Huang–Rhys factor is a lower bound. The electron is taken from its band's edge, though by this method it first traps itself in this crystal, by perhaps 0.42 eV, which would lower the zero-phonon line by as much. In our tests in GaN, this method's emission peaks were 0.15 to 0.9 eV too low.", "By this method a hole also traps itself in the perfect crystal, by 0.49 eV, so no more than the rest of its depth binds it to the defect.", "O₂ is taken as no richer than at 1000 K and 1 bar, and all else is at 0 K. With the Fermi level less than 2.12 eV below the conduction-band bottom its energy is below zero, so it would form until it had pushed the Fermi level back.", "The charge 0 is stable by only 0.15 eV, which is within this method's error, so it may not be stable at all. This Mg has no valence electron left to give once the defect's charge is −1, so at +1 the further holes are on the host's atoms. Only the nearest neighbours are listed, so longer bonds may be left out. HSE06 often makes so wide a gap too narrow, by a few tenths of an eV or, in the widest, by over 2 eV, so levels may lie further from one edge or both than is given, and one just inside the true gap may be missed. The edges' error also passes into the formation energies of charged states, and of those with a shallow or localised carrier.", "With two or more holes, this defect may have a lower structure than the search found, since two O atoms can then bond, and not every pair was tried. So the values that this is likeliest to change aren't given, and the others are for the structures that were found."]}, "run_times": {"this_property": ["Our DFT code, r²SCAN single point (40 atoms, 24 k-points): 16 s on 16 vCPUs (AMD EPYC).", "Our DFT code, HSE06 single point with band energies (40 atoms, 2×2×2 k-mesh, bands at 2 k-points): 5.1 min on 16 vCPUs (AMD EPYC).", "Our DFT code, r²SCAN single point with band energies (40 atoms, 32 k-points, bands at 4 k-points): 25 s on 16 vCPUs (AMD EPYC).", "Our DFT code, r²SCAN DFPT Γ-point phonons, permittivity and Born charges with their ground state (40 atoms, 24 k-points, further k-points of its own for the field's response): 5.0 min on 16 vCPUs (AMD EPYC).", "pydefect, finite-size charge corrections, 19 runs: 2 to 4 s each on 4 vCPUs, summing to 47 s.", "Our DFT code, r²SCAN single point, 5 runs (80 atoms, 1 k-point): from 24 s (charged cell) to 80 s (spin-polarised) on 4 vCPUs (Intel Xeon), summing to 3.6 min.", "Our DFT code, r²SCAN single point with band energies (40 atoms, 32 k-points, bands at 12 k-points): 2.9 min on 4 vCPUs (Intel Xeon).", "Its runs, timed or not, include those on the perfect crystal, and any on an element, but not those behind its hull of competing phases."]}}